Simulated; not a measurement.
{"formula": "Ba3TiNb4O15", "space_group": "P4bm", "property": "Bader charges", "method": {"name": "r²SCAN, with Bader's analysis of the density", "program": "our DFT code", "known_error": "In our tests on over 100 crystals, our DFT code's and VASP's mean charges of an element differed by 0.01 e in the median, and by about 0.3 e at most, in perchlorates, where our DFT code's match a calculation with all the electrons."}, "notes": ["Sites are numbered by element in the order of the structure's list, and are given only where an element's atoms differ by 0.05 e or more.", "A Bader charge is not an oxidation state: in a salt it's usually smaller, and in an alloy it also counts how the atoms share the space.", "Our own script averages the atoms' charges, and gives any maximum of the density on a bond between two like atoms of a non-metal or metalloid to those atoms.", "The remaining notes are on the crystal's structure and ground state.", "The gap in r²SCAN is typically 20 to 30% too narrow, by our tests."], "values": {"mean_charges_e": {"Ba": 1.64, "Ti": 2.32, "Nb": 2.87, "O": -1.25}, "charges_of_unlike_sites_e": {"Ba1": 1.58, "Ba2": 1.67, "O1": -1.14, "O2": -1.28, "O3": -1.23, "O4": -1.3, "O5": -1.23}, "mean_basin_volumes_Å3": {"Ba": 22.5, "Ti": 7.0, "Nb": 9.1, "O": 13.8}}, "structure": {"cell": {"a": 12.54, "c": 4.039}, "sites": [["Ba", "2a", 0, 0, 0], ["Ba", "4c", 0.1658, 0.6658, 0.0081], ["Ti", "2b", 0.5, 0, 0.5397], ["Nb", "8d", 0.0737, 0.217, 0.5176], ["O", "2b", 0.5, 0, 0.9691], ["O", "4c", 0.2803, 0.7803, 0.4802], ["O", "8d", 0.0057, 0.6553, 0.4801], ["O", "8d", 0.0667, 0.8589, 0.4799], ["O", "8d", 0.0787, 0.2076, 0.9796]], "relaxed_in": "r²SCAN", "starting_structure": "a calculated one from the Alexandria database"}, "ground_state": {"method": "r²SCAN", "program": "our DFT code", "energy_above_hull_meV_per_atom": 12, "magnetic_order": "none"}, "run_times": {"this_property": ["Our DFT code, r²SCAN single point with Bader charges (46 atoms, 81 k-points): 36 s on 16 vCPUs (AMD EPYC)."]}}